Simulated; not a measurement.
{"formula": "Nd3B2N4", "space_group": "Immm", "property": "optical response and colour of a metal", "method": {"name": "r²SCAN", "program": "our DFT code", "known_error": "In our tests on 21 metals, its reflectance near 633 nm missed the measured one by 4 percentage points in the median, but by 19 to 28 in copper, TiN and AuAl₂, and in an earlier test by 38 in VN."}, "notes": ["The spectrum is that of independent particles, without local fields or spin–orbit coupling. The free electrons' damping isn't calculated, but taken as 0.1 eV. The transitions between bands are smeared by 0.1 eV, and their lifetimes, which would smooth peaks and dips, are left out.", "A reflectance is a flat surface's at normal incidence, and the colour is that of its mirror reflection in daylight. They and ε are means over polarisations. The film is free-standing and has that mean ε, and the sunlight is AM1.5G. The sphere is far smaller than the wavelength, and a value for a range is a mean over photon energy.", "The 4f electrons of Nd are held in the core, so every transition from or to them is missing.", "The lowest plasmon is taken as the first energy at which ε₁ rises through zero with an ε₂ under 2, or under 5 if that zero is sharp. The strongest peak of energy loss can lie far higher. Over 8 eV ε₁ often grazes zero, so the plasmon can be many eV wide, and another zero could have counted. Its energy hasn't been tested against measurement.", "The remaining notes are on the crystal's structure and ground state.", "Nd is calculated as trivalent, with its 4f electrons held in the core, so their moment and levels are left out. Its PAW file is pslibrary's, regenerated with an added f projector that was set by agreement with VASP."], "values": {"unscreened_plasma_energy_of_free_electrons_eV": 2.88, "least_unscreened_plasma_energy_over_polarisations_eV": 2.03, "polarisation_of_plasmon_and_onset": "along a", "lowest_plasmon_eV": 13.05, "interband_onset_eV": null, "reflectance_percent": {"450 nm": 24, "550 nm": 21, "633 nm": 22, "650 nm": 21}, "permittivity_at_633_nm": {"ε1": 6.1, "ε2": 3.0}, "interband_ε2": {"0.5 eV": 4.4, "0.75 eV": 2.5, "1 eV": 2.2, "1.25 eV": 4.1, "1.5 eV": 2.4, "2 eV": 3.1, "3 eV": 4.7, "5 eV": 5.4}, "colour_CIELAB": {"L*": 54, "a*": 3, "b*": -2, "C*": 4}, "sunlight_absorbed_by_an_opaque_piece_percent": 70, "daylight_through_a_10_nm_film_percent": 66, "width_of_hyperbolic_range_eV": 0.53, "absorption_of_a_small_sphere_in_water_um2_per_um3": {"400 to 700 nm": 9.6, "700 to 1350 nm": 12}, "mean_interband_ε2_from_800_to_2500_nm": 2.9}, "structure": {"cell": {"a": 3.543, "b": 6.297, "c": 10.836}, "sites": [["Nd", "2a", 0, 0, 0], ["Nd", "4j", 0.5, 0, 0.2982], ["B", "4h", 0, 0.1428, 0.5], ["N", "8l", 0, 0.2559, 0.3813]], "relaxed_in": "r²SCAN", "starting_structure": "a calculated one from the Materials Project"}, "ground_state": {"method": "r²SCAN", "program": "our DFT code", "energy_above_hull_meV_per_atom": 0, "magnetic_order_without_4f_moments": "none"}, "notes_on_the_results": {"notes": ["The free electrons' plasma energy is 2.88 eV (3.2 along a, 3.2 along b and 2.0 along c). The plasmon is given for light polarised along a, where the crystal conducts best. That polarisation's ε₁ first rises through zero at 0.93 eV, but with an ε₂ of 4.2 that is too damped to count as a plasmon. With such a loss a zero counts only if its width is under a fifth of its energy, and this one's width is 0.24 eV, which depends on the assumed damping. The lowest zero that is sharp, or has little loss, is the plasmon at 13.05 eV. By axis, the lowest plasmons are: none under 8 eV (a zero at 0.93 eV is too damped) along a, 1.42 eV along b and 0.66 eV along c.", "Up to 8 eV, the mean ε₂ of the transitions between bands has local peaks of 4.1 at 1.2 eV, 4.8 at 3.0 eV and 9.1 at 6.5 eV. For light polarised along a, the ε₂ of the transitions between bands is already over 1 at 0.3 eV, the lowest energy that is looked at, so no onset is given. A clear window, in which it stays under 1 just above the plasmon, is looked for only where the plasmon lies under 5 eV.", "At 633 nm, by axis, ε is 2.5 + 3.5i along a, 5.2 + 1.9i along b and 11 + 3.7i along c. Depending on the polarisation, it reflects 18% along a, 17% along b and 30% along c, a contrast of 13 points.", "Between 0.5 and 5 eV, a small sphere of it in water absorbs with its most prominent peak at 1.19 eV, where its cross-section for each volume is 21 μm² per μm³ and ε is −3.2 + 2.4i for the polarisation that absorbs most. The sphere's plasmon needs ε₁ near −3.5 and a small ε₂.", "From 0.72 eV to 1.25 eV the crystal is hyperbolic: ε₁ is negative for one polarisation and positive for another, and in both larger in size than ε₂. The loss matters least at 0.80 eV, where ε is −5.0 + 4.5i along a, −16 + 5.9i along b and 3.1 + 1.1i along c. Its lower end is set by the positive ε₁, and just beyond it ε is 1.4 + 1.4i along c. Its upper end is set by the negative ε₁, and just beyond it ε is −2.1 + 2.2i along b."]}, "run_times": {"this_property": ["Our DFT code, r²SCAN single point with independent-particle optics (9 atoms, 480 k-points, 54 empty bands): 13 min on 4 vCPUs (AMD EPYC)."]}}